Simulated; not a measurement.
{"formula": "AcMnAsO6", "space_group": "P312", "property": "band gap", "method": {"name": "HSE06, without phonons or spin–orbit coupling, but for the values that name the coupling", "program": "dft", "known_error": "In our tests on 44 magnetic insulators of 3d metals, HSE06 missed the measured gap, mostly an edge of absorption, by 0.7 eV on average, and was usually too wide."}, "notes": ["Whether the gap is direct is judged in the zone of the magnetic cell, which is twice as large as the crystal's primitive cell and folds its bands.", "Excitations within a partly filled d shell can absorb light far below this gap.", "That is with the moments along c, and is only an estimate, since a magnet's band edges may be other states in the two methods.", "The remaining notes are on the crystal's structure and ground state.", "r²SCAN+U can choose the wrong magnetic order, or give one to a crystal that really has none."], "values": {"band_gap_eV": 4.26, "gap_type": "indirect", "least_direct_gap_eV": 4.33, "band_gap_with_spin_orbit_eV": 4.23, "sizes_of_the_largest_moments_within_atomic_spheres_μB": {"Mn": 2.63}}, "structure": {"cell": {"a": 4.971, "c": 5.39}, "sites": [["Mn", "1a", 0, 0, 0], ["Ac", "1d", "1/3", "2/3", 0.5], ["As", "1e", "2/3", "1/3", 0], ["O", "6l", 0.343, 0.0553, 0.8057]], "relaxed_in": "r²SCAN+U (U = 1.7 eV on Mn)", "starting_structure": "a calculated one from the Alexandria database"}, "ground_state": {"method": "r²SCAN+U", "program": "dft", "energy_above_hull_meV_per_atom": 41, "band_gap_eV": 3.02, "band_gap_with_spin_orbit_eV": 2.99, "magnetic_order": "antiferromagnetic"}, "notes_on_the_results": {"notes": ["The gap with spin–orbit coupling is HSE06's, less the 0.03 eV that the coupling takes from the gap in r²SCAN+U on this structure."]}, "run_times": {"this_property": ["HSE06 single point with band energies (18 atoms, 24 k-points, bands at 6 k-points, spin-polarised): 84 s on 32 vCPUs (Intel Xeon)."]}}